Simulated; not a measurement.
{"formula": "Cs2BaP2O6", "space_group": "R-3m", "property": "effective masses", "method": {"name": "r²SCAN without spin–orbit coupling or phonons, as the bare bands' conductivity masses, averaged over each edge's carriers at 300 K", "program": "The DFT code and BoltzTraP2 26.3.1", "known_error": "In our tests against HSE06 with spin–orbit coupling, r²SCAN's mean masses were 8% off for the electrons of 12 semiconductors and 13% off for the holes of nine, which were mostly too light."}, "notes": ["A carrier's mass is the harmonic mean over directions.", "The distance to the next band is the least at one k-point, among the states within 0.1 eV of the edge.", "Coordinates of k are in the reciprocal axes of the conventional cell.", "The remaining notes are on the crystal's structure and ground state.", "The gap in r²SCAN is typically 20 to 30% too narrow, by our tests."], "structure": {"cell": {"a": 6.33, "c": 18.273}, "sites": [["Cs", "6c", 0, 0, 0.2297], ["Ba", "3a", 0, 0, 0], ["P", "6c", 0, 0, 0.44], ["O", "18h", 0.1343, 0.8657, 0.5841]], "relaxed_in": "r²SCAN", "starting_structure": "a calculated one from the Alexandria database"}, "values": {"electron_mass_mₑ": 0.58, "electron_masses_by_direction_mₑ": {"in the ab plane": 0.61, "along c": 0.53}, "electron_density_of_states_mass_mₑ": 0.57, "effective_density_of_conduction_states_at_300_K_per_cm3": 1.1e+19, "conduction_bottom_at": "Γ", "distance_to_the_next_conduction_band_eV": 0.52, "hole_mass_mₑ": 2.1, "hole_masses_by_direction_mₑ": {"in the ab plane": 2.5, "along c": 1.6}, "hole_density_of_states_mass_mₑ": 3.3, "effective_density_of_valence_states_at_300_K_per_cm3": 1.5e+20, "valence_top_at": "zone-boundary point k = (0, 0, 1.5)", "distance_to_the_next_valence_band_eV": 0.55}, "ground_state": {"method": "r²SCAN", "program": "dft", "energy_above_hull_meV_per_atom": 10, "magnetic_order": "none"}, "run_times": {"this_property": ["r²SCAN single point with band energies, 2 runs (11 atoms, 4×4×4 k-mesh): 11 s (bands at 40 k-points) and 14 s (bands at 72 k-points) on 4 vCPUs (Intel Xeon).", "r²SCAN single point with band energies, 3 runs (11 atoms, 4×4×4 k-mesh): from 5 s (bands at 246 k-points) to 16 s (bands at 320 k-points) on 16 vCPUs, summing to 32 s.", "BoltzTraP2, band interpolation and Boltzmann transport (11 atoms, 2 bands, 318 irreducible k-points): 3 s on 4 vCPUs (Intel Xeon).", "Together these used 10 vCPU-minutes."]}}